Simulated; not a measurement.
{"material": "Dy on GaSb(001)", "family": "semiconductors under one contact", "design": {"semiconductor": "GaSb", "face": "(001)", "contact": "Dy"}, "name": "Dy on GaSb(001)", "semiconductor": "GaSb", "semiconductor_face": "(001)", "contact": "Dy", "contact_structure": "hcp", "contact_space_group": "P6_3/mmc", "spin": "none, so any magnetic order is left out", "terminating_element": null, "segregated_element": null, "method": "Periodic cells of alternating semiconductor and contact, each with two interfaces and its own orientation of the contact, which takes the strain. The learned potential PET-MAD chose each cell's endings and arrangement. Our DFT code then relaxed all but the semiconductor's middle in r²SCAN (PAW, 480 eV). A barrier joins r²SCAN's Fermi level to the bulk's HSE06 band edges through the electrostatic potential in that middle, with spin–orbit coupling in the valence edge. It and the interface energy are means of the cell's two interfaces. The interface energy is against the bulk semiconductor and the strained contact, whose strain energy is the learned potential's, at the chemical potentials given, which are in the middle of any range that is left free, and against the pure element for any added atoms. That with no reservoir has each cell at the potentials that favour it least, of those that the two crystals allow. A relaxation has settled once its forces are under 0.12 eV/Å and the next step promises under 0.03 eV, or once they are under 0.35 eV/Å and two steps have gained under 0.03 eV.", "check_against_measurements": {"summary": "The calculated electron barriers were compared with 84 published values, for cleanly laid metals and a few silicides on 16 semiconductors, and their difference between two semiconductors under one contact was 0.42 eV off (root mean square), or 0.38 eV without two partly finished cases. Diamond, SiC, GaN and ZnO were then set aside, as their barriers had been 0.6 to 1.2 eV off in separate checks of changing the contact, and on the other eleven it was 0.30 eV off, against 0.58 eV for predicting none, with barriers that were 0.16 eV too low on average, and nearly 0.4 eV on ZnS, ZnTe and CdTe. The difference between two contacts on one III–V crystal was worse than predicting none, and so was that between two nitrides or other such compounds on Si or Ge. On Ge, counting a later comparison, six of the seven contacts that were calculated under 0.35 eV measure 0.49 to 0.60. The ordered alloys, InAs, GaSb, AlSb, AlP, BP, BAs, BeTe, CdSe, the polar faces of CdS, compound contacts on any of these but Si and Ge, hole barriers, interface energies and the effect of changing the face are unchecked.", "properties": {"electron barrier": {"bar": "missed, with an error in a change of 0.42 eV, against a bar of 0.40 and 1.50 for predicting no change, once two partly finished cases are counted", "least_change_taken_as_resolved": "0.45 eV"}}, "failed": {"a barrier's change between two contacts on one III–V crystal": "an error in a change of 0.22 eV, against a bar of 0.40 and 0.17 for predicting no change", "a barrier's change between two nitrides or other such compounds on Si or Ge": "an error in a change of 0.36 eV, against a bar of 0.40 and 0.26 for predicting no change"}}, "known_limit": "Where our DFT code holds a lanthanide's 4f shell in the core, it uses pslibrary's PAW files with an added f projector. That projector was set by agreement with VASP, so a repeat in VASP isn't wholly independent.", "notes": ["the 4f electrons of Dy are held in the core, as for a trivalent atom", "every interface is clean and at 0 K; the search lets the outer 3 to 4 Å of each crystal mix, which for a reactive metal can take up most or all of the contact, as that may be only 11 Å thick", "the search is short and can miss the lowest arrangement, and the barriers have no image lowering or band bending", "the k-mesh is shifted to leave out the zone's centre, so states at a band's very edge aren't sampled; a negative barrier means that the Fermi level lies in the band, and its size is rough", "VASP supplied the band edges' small steps from the k-mesh to the true extrema, and the spin–orbit shift", "the learned potential was given Y in place of Dy"], "caution": "Some of these results are doubtful; see the notes after them.", "electron_barrier_eV": -0.05, "hole_barrier_eV": 0.59, "hse06_band_gap_eV": 0.54, "interface_energy_J_per_m2": -2.53, "interface_energy_with_no_reservoir_J_per_m2": -2.36, "values_are": "means over the cells", "cells_without_a_result": 0, "barrier_standard_error_eV": 0.14, "barrier_standard_error_is": "from the 0.14 eV by which such a contact's cells usually scatter", "chemical_potentials_against_the_elements_eV": {"Ga": -0.23, "Sb": -0.23, "Dy": 0.0}, "cells": [{"contact_face": "(0001)", "contact_strains_percent": [1.3, -2.5], "area_angstrom2": 56.4, "formula": "Dy30Ga23Sb28", "electron_barrier_eV": -0.05, "hole_barrier_eV": 0.59, "interface_energy_J_per_m2": -2.53, "depth_of_the_deepest_atom_whose_bonding_differs_from_the_bulks_angstrom": 4.6, "k_mesh": [6, 4, 1], "largest_force_eV_per_angstrom": 0.059, "relaxation_settled": true, "thickest_mixed_layer_angstrom": 4.9, "contact_atoms": 30, "contact_atoms_over_3.6_angstrom_from_the_semiconductors": 10, "structure_from_the_learned_potential": {"lattice_angstrom": [[4.336, 4.336, 0.0], [-8.672, 4.336, 0.0], [3.218, -2.657, 42.124]], "species": ["Dy", "Dy", "Dy", "Dy", "Dy", "Ga", "Sb", "Sb", "Dy", "Dy", "Dy", "Sb", "Ga", "Sb", "Ga", "Dy", "Dy", "Dy", "Sb", "Sb", "Sb", "Ga", "Ga", "Ga", "Sb", "Sb", "Sb", "Ga", "Ga", "Ga", "Sb", "Sb", "Sb", "Ga", "Ga", "Ga", "Sb", "Sb", "Sb", "Ga", "Ga", "Ga", "Sb", "Sb", "Sb", "Ga", "Ga", "Ga", "Sb", "Sb", "Sb", "Ga", "Ga", "Ga", "Sb", "Sb", "Sb", "Dy", "Ga", "Ga", "Dy", "Dy", "Dy", "Sb", "Sb", "Sb", "Dy", "Dy", "Dy", "Dy", "Dy", "Dy", "Dy", "Dy", "Dy", "Dy", "Dy", "Dy", "Dy", "Dy", "Dy"], "cartesian_positions_angstrom": [[-5.681, 3.552, -18.541], [-4.526, 6.794, -18.37], [-1.923, 4.414, -18.336], [0.596, 1.964, -18.342], [1.696, 5.222, -18.334], [4.313, 4.384, -16.288], [-4.14, 4.44, -16.117], [0.127, 4.238, -15.925], [-2.156, 6.659, -15.07], [-6.317, 6.527, -14.932], [-2.06, 2.205, -14.907], [-8.486, 4.446, -13.586], [-4.687, 4.355, -13.393], [-1.685, 4.505, -12.92], [1.516, 4.32, -12.948], [-4.274, 6.524, -11.385], [-4.181, 2.248, -11.378], [-0.036, 2.252, -11.302], [-6.446, 4.369, -10.328], [2.204, 4.363, -10.133], [-2.208, 4.405, -9.937], [-8.545, 4.33, -8.535], [0.059, 4.343, -8.432], [-4.485, 4.334, -8.421], [-4.342, 6.528, -6.929], [0.013, 2.141, -6.94], [-0.004, 6.506, -6.903], [-2.168, 2.168, -5.366], [-2.168, 6.504, -5.366], [2.168, 2.168, -5.366], [-2.168, 4.336, -3.833], [-6.504, 4.336, -3.833], [2.168, 4.336, -3.833], [4.336, 4.336, -2.3], [0.0, 4.336, -2.3], [-4.336, 4.336, -2.3], [0.0, 2.168, -0.766], [0.0, 6.504, -0.766], [-4.336, 6.504, -0.766], [-2.168, 6.504, 0.766], [2.168, 2.168, 0.766], [-2.168, 2.168, 0.766], [-6.504, 4.336, 2.3], [2.168, 4.336, 2.3], [-2.168, 4.336, 2.3], [0.0, 4.336, 3.833], [-4.336, 4.336, 3.833], [0.0, 0.0, 3.833], [0.0, 6.504, 5.366], [-4.336, 6.504, 5.366], [0.0, 2.168, 5.366], [2.236, 2.105, 6.923], [-2.206, 2.119, 6.893], [-2.184, 6.58, 6.894], [-2.198, 4.368, 8.378], [-6.679, 4.306, 8.549], [2.327, 4.308, 8.535], [0.016, 2.291, 9.209], [-4.361, 3.582, 9.734], [0.029, 5.46, 9.784], [2.185, 4.277, 11.66], [-2.216, 4.273, 11.673], [-6.381, 4.285, 11.723], [0.005, 2.098, 12.311], [-4.257, 6.548, 12.496], [0.01, 6.297, 12.703], [-0.174, 0.151, 14.907], [0.558, 3.804, 14.957], [-2.073, 6.325, 14.968], [-2.722, 2.768, 15.135], [-5.452, 5.409, 15.132], [-3.96, 6.916, 17.936], [-4.823, 3.426, 17.925], [2.139, 5.142, 17.914], [1.196, 1.714, 17.876], [-1.355, 4.343, 17.916], [-5.426, 5.478, 20.821], [-1.915, 6.307, 20.854], [0.624, 3.675, 20.767], [-0.22, 0.246, 20.868], [-2.857, 2.872, 20.788]]}, "structure_relaxed_in_r2scan": {"lattice_angstrom": [[4.336, 4.336, 0.0], [-8.672, 4.336, 0.0], [3.226, -2.669, 41.902]], "species": ["Dy", "Dy", "Dy", "Dy", "Dy", "Ga", "Sb", "Sb", "Dy", "Dy", "Dy", "Sb", "Ga", "Sb", "Ga", "Dy", "Dy", "Dy", "Sb", "Sb", "Sb", "Ga", "Ga", "Ga", "Sb", "Sb", "Sb", "Ga", "Ga", "Ga", "Sb", "Sb", "Sb", "Ga", "Ga", "Ga", "Sb", "Sb", "Sb", "Ga", "Ga", "Ga", "Sb", "Sb", "Sb", "Ga", "Ga", "Ga", "Sb", "Sb", "Sb", "Ga", "Ga", "Ga", "Sb", "Sb", "Sb", "Dy", "Ga", "Ga", "Dy", "Dy", "Dy", "Sb", "Sb", "Sb", "Dy", "Dy", "Dy", "Dy", "Dy", "Dy", "Dy", "Dy", "Dy", "Dy", "Dy", "Dy", "Dy", "Dy", "Dy"], "cartesian_positions_angstrom": [[-5.666, 3.528, -18.464], [-4.524, 6.774, -18.323], [-1.899, 4.398, -18.298], [0.596, 1.925, -18.297], [1.706, 5.189, -18.253], [4.258, 4.348, -16.239], [-4.09, 4.463, -16.084], [0.109, 4.18, -15.884], [-2.16, 6.699, -15.012], [-6.321, 6.514, -14.91], [-2.087, 2.2, -14.866], [-8.507, 4.447, -13.542], [-4.697, 4.362, -13.393], [-1.664, 4.492, -12.92], [1.5, 4.321, -12.967], [-4.29, 6.511, -11.405], [-4.171, 2.244, -11.408], [0.013, 2.268, -11.316], [-6.454, 4.352, -10.312], [2.219, 4.37, -10.127], [-2.214, 4.388, -9.946], [-8.543, 4.338, -8.526], [0.074, 4.357, -8.454], [-4.491, 4.336, -8.431], [-4.34, 6.524, -6.923], [0.016, 2.156, -6.936], [-0.008, 6.511, -6.9], [-2.168, 2.168, -5.366], [-2.168, 6.504, -5.366], [2.168, 2.168, -5.366], [-2.168, 4.336, -3.833], [-6.504, 4.336, -3.833], [2.168, 4.336, -3.833], [4.336, 4.336, -2.3], [0.0, 4.336, -2.3], [-4.336, 4.336, -2.3], [0.0, 2.168, -0.766], [0.0, 6.504, -0.766], [-4.336, 6.504, -0.766], [-2.168, 6.504, 0.766], [2.168, 2.168, 0.766], [-2.168, 2.168, 0.766], [-6.504, 4.336, 2.3], [2.168, 4.336, 2.3], [-2.168, 4.336, 2.3], [0.0, 4.336, 3.833], [-4.336, 4.336, 3.833], [0.0, 0.0, 3.833], [0.0, 6.504, 5.366], [-4.336, 6.504, 5.366], [0.0, 2.168, 5.366], [2.216, 2.146, 6.936], [-2.2, 2.089, 6.881], [-2.183, 6.596, 6.918], [-2.191, 4.342, 8.386], [-6.619, 4.34, 8.579], [2.288, 4.344, 8.61], [0.009, 2.273, 9.227], [-4.33, 3.545, 9.769], [0.004, 5.406, 9.845], [2.159, 4.256, 11.727], [-2.182, 4.267, 11.695], [-6.345, 4.306, 11.762], [0.02, 2.072, 12.346], [-4.205, 6.563, 12.49], [0.044, 6.327, 12.766], [-0.171, 0.16, 14.904], [0.563, 3.816, 14.972], [-2.055, 6.352, 14.984], [-2.727, 2.794, 15.196], [-5.459, 5.427, 15.09], [-3.972, 6.91, 17.902], [-4.833, 3.42, 17.913], [2.129, 5.127, 17.926], [1.186, 1.702, 17.852], [-1.358, 4.342, 17.903], [-5.42, 5.47, 20.694], [-1.91, 6.297, 20.761], [0.631, 3.661, 20.656], [-0.219, 0.239, 20.78], [-2.844, 2.876, 20.689]]}}], "notes_on_the_results": {"notes": ["in cell 1 the two interfaces together are rich in the semiconductor's anions, as the search could choose among a face's endings and add atoms; a real contact with fewer to draw on could have another barrier", "at electron barriers under 0.20 eV the Fermi level is inside r²SCAN's own conduction band, whose electrons may hold the barrier up", "in its cell the two crystals have mixed, so the interface isn't abrupt: the barrier there is that of the mixed layer found, and not of the contact's own crystal and face, and the interface energy includes the heat of that reaction, as far as this thin cell and short search let it go", "the search could add or remove atoms at the chemical potentials given, as if from a reservoir, and the interface energy includes what that gained; had the two crystals been their only source, with pure elements left over, the same cells would give −2.36 J/m², or less if those elements reacted in turn", "the calculated gap is 0.2 to 0.4 eV narrower than the measured one"]}, "run_times": ["structure search with the learned potential PET-MAD (81 atoms): 310 s on 16 vCPUs (Intel Xeon).", "r²SCAN relaxation in our DFT code (81 atoms): 91 s on 16 vCPUs (AMD EPYC).", "r²SCAN single point in our DFT code (81 atoms): 863 s on 16 vCPUs (AMD EPYC)."]}